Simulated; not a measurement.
{"property": "migration barrier, by several methods", "host": "HfO2", "host_structure": "monoclinic", "defect": "interstitial Ca", "charge": 2, "unpaired_electrons": 0, "definition": "The highest point of the lowest path that was found on which the guest can travel without end in at least one direction, counted from the defect's lowest form (a form is a relaxed local minimum), at a fixed charge and spin. As for diffusion in equilibrium, the path needn't pass through that form, though a guest that starts there has to get out of it first. The guest may take a host atom's site while that atom stays beside it (within 3.3 Å for the lowest form, unless the path has a lower one, and about 4.7 Å on the way, or 0.3 Å more in the larger cell). It leaves out the energy to form the defect, and any trapping at others. That path is r²SCAN's, for travel within the (-1 0 2) plane. Only this charge was tried. It needn't be the stable one at a given Fermi level.", "in_every_method": "The structures are r²SCAN's, in fixed supercells on the host's r²SCAN lattice, and the other methods' values are at those. A method shares the doubts of those that it builds on. There is no zero-point, thermal or spin–orbit term, and the two functionals have no added dispersion term. The values are for supercells with no spin polarisation, and a state with opposite moments on two parts of the defect can be lower. A charged cell has a uniform background, and no correction, which would nearly cancel in a barrier.", "check_against_measurements": "The only measured barriers of interstitials in oxides were of H, Li and He in TiO₂, SnO₂ and In₂O₃. The methods agreed far better with each other than with those. The search can miss a lower form or path, which no later method would mend, and a measured barrier can include trapping or be along a harder direction.", "methods": [{"method": "r²SCAN", "program": "dft", "how": "Plane-wave PAW DFT, on the host's r²SCAN lattice, with the supercell fixed and all atoms free. Forms were relaxed from many starts and joined by climbing-image elastic bands, in r²SCAN at 420 eV, in 96 sites with one mean-value k-point. The search then went on from its low forms and hops in 240 sites with the Γ point. In all it took 122 relaxations and 78 bands in r²SCAN. r²SCAN's barrier is from single points on the deciding structures, at 520 eV with one mean-value k-point. Those runs were made earlier, and aren't among the times below.", "known_error": "It missed 5 measured barriers in oxides by 0.42 eV on average (at worst 1.16 too low).", "barrier_eV": 2.33}, {"method": "HSE06", "program": "dft", "how": "r²SCAN's value, plus the change from r²SCAN to HSE06 in self-consistent single points, in 96 sites at 520 eV with one mean-value k-point.", "known_error": "It missed 5 measured barriers in oxides by 0.44 eV on average (at worst 1.17 too low).", "barrier_eV": 2.31}, {"method": "RPA+ on r²SCAN's orbitals", "program": "dft", "how": "r²SCAN's value, plus the change from r²SCAN to exact exchange with random-phase correlation and a local short-range correction, evaluated once on r²SCAN's orbitals. That is for the whole cell of 96 sites at 500 eV, without the cores' correlation, at the one k-point (½, ½, 0).", "known_error": "It missed 5 measured barriers in oxides by 0.47 eV on average (at worst 1.16 too low). Another k-point moved its change by up to 0.24 eV in a test with a small gap, and by 0.03 or less in four others.", "barrier_eV": 2.42, "each_run_with_its_scf": ["74.0 minutes on 60 vCPUs, with 39 GiB", "77.2 minutes on 60 vCPUs, with 39 GiB"]}, {"method": "RPA+ on HSE06's orbitals", "program": "dft", "how": "HSE06's value, plus the change from HSE06 to exact exchange with random-phase correlation and a local short-range correction, evaluated once on HSE06's orbitals. That is for the whole cell of 96 sites at 500 eV, without the cores' correlation, at the one k-point (½, ½, 0).", "known_error": "It missed 5 measured barriers in oxides by 0.47 eV on average (at worst 1.16 too low). Other k-points moved its change by up to 0.05 eV in five hops in Si and Ge.", "barrier_eV": 2.43, "each_run_with_its_scf": ["75.6 minutes on 60 vCPUs, with 62 GiB", "92.7 minutes on 60 vCPUs, with 62 GiB"]}, {"method": "CCSD(T) embedded in RPA+", "program": "dft", "how": "The value in RPA+ on HSE06's orbitals, plus the change when coupled cluster with singles, doubles and perturbative triples replaces it for a region around the defect, in the same cell and at the same k-point. It keeps about 8 to 11 virtual natural orbitals for each occupied one, with an MP2 correction for more. The rest of the crystal stays in RPA+.", "known_error": "It missed 5 measured barriers in oxides by 0.46 eV on average (at worst 1.13 too low). A larger region or more virtual orbitals moved it by up to 0.03 eV in five simple closed-shell hops.", "why_null": "It wasn't run, since a region of whole shells, with all the nearest neighbours of the atoms that change, would have over about 48 occupied orbitals, the limit that was set for these machines' memory.", "barrier_eV": null}], "structures": {"about": "r²SCAN's places in the smaller cell, in Å, of the atoms near the change, at the minimum and then at the saddle, where like atoms are paired by nearness. The saddle needn't lie beside the minimum, so the arrows needn't show a single hop, and an atom's periodic image may be nearer to the guest than the place that is shown.", "unit_cell_ang": [[5.114, 0.0, 0.0], [0.0, 5.182, 0.0], [-0.871, 0.0, 5.223]], "supercell_ang": [[-1.741, 0.0, 10.446], [9.357, 0.0, 5.223], [-0.871, 10.363, 5.223]], "atoms": ["Ca 0.00 0.00 0.00 → -0.30 0.03 -0.27", "Hf -2.95 0.02 -1.17 → -3.58 -0.23 -0.33", "O -4.63 -1.05 -1.48 → -4.62 -1.22 -1.64", "O -4.06 1.55 -0.49 → -4.12 1.64 -0.48", "O -2.20 -1.41 0.26 → -2.13 -1.48 0.33", "O 0.67 -1.20 -1.57 → 0.74 -1.21 -1.57", "O 1.19 1.61 -0.58 → 1.13 1.56 -0.54", "O -3.57 0.65 -3.09 → -3.64 0.71 -3.08", "O -1.80 1.09 0.56 → -1.93 1.07 0.60", "O -5.01 -1.94 1.12 → -4.77 -1.60 0.85", "O -1.22 1.06 -1.99 → -1.09 1.18 -2.11", "O 0.04 -1.91 1.16 → 0.11 -1.84 1.10", "O 0.58 0.66 2.08 → 0.57 0.66 2.07", "O -1.76 -1.56 -2.34 → -1.63 -1.63 -2.35", "Hf -1.32 -0.45 2.16 → -1.19 -0.44 2.18", "O -4.44 0.62 2.14 → -4.38 0.61 1.99", "Hf -0.67 2.75 -0.78 → -0.72 2.77 -0.82", "Hf 2.49 0.02 -1.35 → 2.44 0.01 -1.30", "Hf -0.69 -2.71 -0.78 → -0.65 -2.73 -0.81", "Hf -3.36 2.20 1.44 → -3.36 2.31 1.48", "Hf -0.20 -0.44 -3.37 → -0.22 -0.42 -3.38", "Hf 1.85 2.21 1.41 → 1.80 2.19 1.38", "O 2.87 -1.43 0.18 → 2.92 -1.43 0.17"]}, "run_times": ["r²SCAN single point, in the DFT code, 2 runs (97 atoms): 11 to 14 s each on 16 vCPUs (AMD EPYC).", "HSE06 single point, in the DFT code, 2 runs (97 atoms): 83 to 91 s each on 16 vCPUs (AMD EPYC).", "RPA+ single point on r²SCAN's orbitals, in the DFT code, 2 runs (97 atoms): 4,443 to 4,632 s each on 60 vCPUs (Intel Xeon).", "RPA+ single point on HSE06's orbitals, in the DFT code, 2 runs (97 atoms): 4,538 to 5,565 s each on 60 vCPUs (Intel Xeon)."]}